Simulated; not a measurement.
{"formula": "ZnGeAs2", "space_group": "I-42d", "property": "surface energy and band edges", "of": {"face": "(0 0 1)", "termination": "half a plane of As, with ZnGe at 1.40 Å beneath it as cut"}, "method": {"name": "r²SCAN on a slab, with HSE06 for the band edges that are marked so", "program": "dft", "known_error": "In our tests on ten faces, ionisation energies were on average 0.4 eV off in HSE06 and 0.8 in r²SCAN, and up to 1.1 and 1.7 too low (MgO), and seven faces' affinities 0.3 and 0.4 eV off on average, and up to 0.9 and 1.2; the surface energy is untested."}, "notes": ["The cut leaves half of one plane on each side, and a face that ends in a whole plane can have very different values.", "The cut breaks 6.2 Ge–As (2.44 Å) and 6.2 Zn–As (2.45 Å) bonds per nm², for the two new faces together.", "The slab is bare and stoichiometric. A learned potential (PET-OMat) chose its cut and starting positions, from which r²SCAN relaxed it, with its middle held. A reconstruction may have been missed."], "caution": "Some of these results are doubtful; see the notes after them.", "values": {"surface_energy_J_per_m2": 0.82, "ionisation_energy_eV": 5.09, "electron_affinity_eV": 4.49, "ionisation_energy_hse06_eV": 5.29, "electron_affinity_hse06_eV": 4.25, "gap_at_face_eV": 0.6, "tensile_surface_stress_averaged_over_directions_N_per_m": 0.9, "outer_atoms_move_out_from_slab_middle_A": {"As": 0.1}}, "measured": ["Measured on ZnGeAs2 (chalcopyrite, I-42d): electron affinity 4.2 eV."], "structure": {"cell": {"a": 5.672, "c": 11.203}, "sites": [["Zn", "4a", 0, 0, 0], ["Ge", "4b", 0, 0, 0.5], ["As", "8d", 0.2509, 0.25, 0.125]], "relaxed_in": "r²SCAN", "starting_structure": "a measured one from the Crystallography Open Database", "slab": {"atoms": 64, "thickness_A": 22.4, "surface_cell": {"a": 5.67, "b": 11.34, "gamma": 90.0}}}, "ground_state": {"method": "r²SCAN", "program": "dft", "energy_above_hull_meV_per_atom": 0, "magnetic_order": "none"}, "notes_on_the_results": {"notes": ["Relaxing forms new As–As bonds of 2.52 Å.", "It moves Ge atoms by up to 1.0 Å, so the values are of a face that has rearranged, and may no longer end as it was cut.", "Another cut of this face, which the learned potential puts about as low or lower, wasn't calculated to the end or failed a check.", "The remaining notes are on the crystal's structure and ground state.", "Only estimates put some other structures of this formula higher, so one may still be lower. They rest partly on a stored DFT result in the DFT code's r²SCAN+rVV10, shifted by a fit to the scale of the DFT code's r²SCAN, and partly on a structure that a learned potential relaxed, and DFT didn't.", "At its size, the gap in r²SCAN is typically 20 to 40% too narrow, by our tests, and can be under half the real one."]}, "run_times": {"this_property": ["The learned potential PET-OMat, screening and relaxations of candidate slabs, 3 runs (at most 128 atoms): from 63 s (1 face) to 3.5 min (13 faces) on 16 vCPUs, summing to 5.7 min.", "r²SCAN relaxation in a fixed cell, 11 runs (cell with vacuum): from 2.1 min (24 atoms, 16 k-points, 3 steps) to 42 min (48 atoms, 12 k-points, 17 steps) on 16 vCPUs, summing to 2.4 h.", "r²SCAN single point, 23 runs: from 11 s (24 atoms, 12 k-points, cell with vacuum) to 65 min (64 atoms, 48 k-points, cell with vacuum) on 16 vCPUs, summing to 2.3 h.", "r²SCAN single point, 7 runs: from 12 s (8 atoms, 175 k-points) to 94 s (8 atoms, 1,040 k-points) on 4 vCPUs (AMD EPYC), summing to 4.3 min.", "r²SCAN single point with band energies, 4 runs (cell with vacuum): from 4.4 min (40 atoms, 25 k-points, bands at 20 k-points) to 20 min (64 atoms, 15 k-points, bands at 18 k-points) on 16 vCPUs, summing to 47 min.", "r²SCAN single point with band energies, 2 runs (8 atoms, bands at 1 k-point): 4 s (75 k-points) and 6 s (5×5×5 k-mesh) on 4 vCPUs (AMD EPYC).", "HSE06 single point with band energies (8 atoms, 75 k-points, bands at 2 k-points): 97 s on 16 vCPUs (Intel Xeon).", "HSE06 single point, 4 runs (cell with vacuum): from 3.0 min (24 atoms, 9 k-points) to 1.8 h (48 atoms, 6 k-points) on 16 vCPUs, summing to 3.1 h.", "HSE06 single point (48 atoms, 6 k-points, cell with vacuum): 53 min on 32 vCPUs (Intel Xeon).", "Together these used 168 vCPU-hours.", "These runs were for 6 cuts of its faces together."]}}